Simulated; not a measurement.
{"formula": "CuBr", "space_group": "F-43m", "property": "electronic permittivity and Born charges", "method": {"name": "HSE06 perturbation theory, with the ions held, on the structure from r²SCAN", "program": "dft", "known_error": "In our tests of HSE06 on 19 crystals without moments, the electronic permittivity was typically 2% from the measured one, and at worst 35% too low."}, "notes": ["The indices and the reflectance, at normal incidence, hold well below the gap and above the vibrations, and the polarisability is by Clausius and Mossotti's relation.", "The structure's stability wasn't tested in HSE06.", "The remaining notes are on the crystal's structure and ground state.", "Another structure of this formula, one from Alexandria in space group I4/m, lies 42 meV per atom below the crystal.", "A real form can lie above another if it is made at high pressure or temperature. DFT can also misrank two forms, as r²SCAN puts rutile above anatase, and hcp Co above bcc.", "r²SCAN binds monovalent Cu in halides too weakly against divalent Cu and the metal, by 0.3 to 0.5 eV for each Cu atom in our tests against measurement. So it makes the real CuCl, CuBr and CuI unstable, and halides with less Cu too stable.", "r²SCAN puts Cu's and Ag's filled d levels too high, so such a compound's gap is typically 1 to 2 eV too narrow, and can close."], "caution": "Some of these results are doubtful; see the notes after them.", "values": {"electronic_permittivity": 4.26, "refractive_index": 2.06, "principal_refractive_indices": [2.063, 2.063, 2.063], "birefringence": 0.0, "reflectance_below_the_gap": 0.12, "electronic_polarisability_Å3_per_formula_unit": 5.62, "electronic_permittivity_tensor": [[4.26, 0, 0], [0, 4.26, 0], [0, 0, 4.26]], "born_charges_e": [{"site": "Cu", "mean": 1.1}, {"site": "Br", "mean": -1.1}]}, "measured": ["The measured electronic permittivity is 4.06 (quoted by Vardeny and Brafman, Physical Review B, 1980).", "The measured refractive index is 2.116, for light of 589 nm, at room temperature (quoted by Wikipedia).", "An index that is measured with visible or near-infrared light lies above its long-wavelength limit, and the more so the nearer the light is to the gap.", "Measured: electronic permittivity 4.4 (optical dielectric constant).", "Measured: electronic permittivity 4.4.", "Measured: electronic permittivity 4.08 (zincblende).", "Measured: refractive index 2.16 (zincblende, single crystal, at 535 nm, 298 K).", "Measured: refractive index 2.12 (cubic)."], "structure": {"cell": {"a": 5.655}, "sites": [["Cu", "4a", 0, 0, 0], ["Br", "4c", 0.25, 0.25, 0.25]], "relaxed_in": "r²SCAN", "starting_structure": "a measured one from the Crystallography Open Database"}, "ground_state": {"method": "r²SCAN", "program": "dft", "energy_above_hull_meV_per_atom": 48, "magnetic_order": "none"}, "notes_on_the_results": {"notes": ["Where the gap without exact exchange is narrow or closed, as it is here, HSE06's electronic permittivity can be far off."]}, "run_times": {"this_property": ["HSE06 single point (2 atoms, 6×6×6 k-mesh): 7 s on 16 vCPUs (AMD EPYC).", "HSE06 DFPT permittivity and Born charges with their ground state (2 atoms, 6×6×6 k-mesh, further k-points of its own for the field's response): 21 s on 16 vCPUs (AMD EPYC).", "Together these used 7.5 vCPU-minutes."]}}